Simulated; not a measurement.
{"formula": "RbMgAsI6", "space_group": "P312", "property": "point defect", "of": {"defect": "Ba on Rb's site"}, "method": {"name": "r²SCAN+rVV10 supercell at one k-point, searched from several starting structures in PBEsol, corrected for its size, and set against HSE06's band edges", "program": "VASP 6.6.1, with our DFT code for the band edges and the permittivity, and pydefect 0.10.1 for the correction"}, "notes": ["Charges from +1 to −3 were calculated, in a supercell of 54 atoms whose images lie 12.9 Å apart. There, at one mean-value k-point, away from Γ, VASP relaxed 16 defect structures with PBEsol, and then, with r²SCAN+rVV10, the best at each charge that the defect held. A relaxation stops, often at its first step in the second functional, once it is predicted to gain under 4 meV more in the first or 8 meV in the second, and that gain is counted. One that runs out of steps may have up to 50 meV left. The size correction (after Kumagai and Oba) uses a static permittivity of 5.6 to 13.1 by axis.", "Only the nearest neighbours are listed, so longer bonds may be left out.", "The remaining notes are on the crystal's structure and ground state.", "The gap of a halide in r²SCAN+rVV10 is typically 25 to 35% too narrow, by our tests.", "With spin–orbit coupling a gap in r²SCAN+rVV10 is usually too narrow, so it needn't be nearer the real one than the gap without."], "caution": "Some of these results are doubtful; see the notes after them.", "values": {"stable_charges": null, "transition_levels": null, "formation_energy_with_fermi_level_at_valence_band_top_eV": null, "formation_energy_with_fermi_level_in_mid_gap_eV": null}, "structure": {"cell": {"a": 7.432, "c": 7.933}, "sites": [["Rb", "1a", 0, 0, 0], ["Mg", "1d", "1/3", "2/3", 0.5], ["As", "1f", "2/3", "1/3", 0.5], ["I", "6l", 0.3695, 0.003, 0.7104]], "relaxed_in": "r²SCAN+rVV10", "starting_structure": "a calculated one from the Alexandria database"}, "ground_state": {"method": "r²SCAN+rVV10", "program": "our DFT code", "energy_above_hull_meV_per_atom": 56, "magnetic_order": "none"}, "notes_on_the_results": {"notes": ["The band edges are HSE06's, by our DFT code, 3.2 eV apart. Aligned by the mean electrostatic potential, HSE06's valence-band top lies 0.28 eV below r²SCAN+rVV10's, and its conduction-band bottom 0.22 eV above r²SCAN+rVV10's, whose gap is 2.71 eV with the supercell's settings. These values leave out spin–orbit coupling, which narrows the ground state's gap by 0.27 eV. Unless it is said below, a deep level stays put while those edges move, so its depth changes by that edge's shift.", "The defect's levels aren't settled, since at a charge of −2 and −3 the whole cell rearranged. Started from the same rearrangement, the perfect supercell gains nothing that matters in PBEsol, so the rearrangement is the defect's own, and reaches too far for this cell.", "The study goes on without counting those runs of the defect, so none of the numbers below is settled. That leaves no calculated state at a charge of −2 and −3, though one there may be stable. It may lie far lower, so any formation energy below may be far too high, and any charge beyond those that were calculated is a guess. As the Fermi level rises through the gap, the defect's charge goes from +1 to 0. (+1/0) lies 2.09 eV above the valence-band top and 1.13 eV below the conduction-band bottom: its electron traps itself on a single As (one with 6 I neighbours). That comes from the closed shell's own orbital, counted from the band edge, which avoids the self-interaction that spreads such a carrier. This level moves with that edge, so HSE06's shift is no part of its depth. A missing state could only deepen the donor level.", "At a charge of +1, it has 6 I at 3.49 Å, where Rb had 6 I at 3.57 Å. At a charge of 0 the defect has the trapped electron. 53% of its orbital is on one As, with 32% in all on two I nearby. The As's 6 bonds to I, of 2.79 to 2.98 Å, change by between −0.03 and +0.53 Å. A bond breaks between one As and one I, which part from 2.79 to 3.31 Å.", "Formation energy, not settled: 0.67 eV with the Fermi level in mid-gap (−0.94 eV at the valence-band top and 1.15 eV at the conduction-band bottom), with chemical potentials, counted from the elements at 0 K, of −5.76 eV for Ba and −3.28 eV for Rb, in equilibrium with elemental As, solid AsI₃ from the Materials Project, solid Rb₃As₂I₉ from Alexandria and solid BaI₂ from the Materials Project. By these energies the crystal can't form from I₂ at 1000 K and 1 bar (−1.06 eV for I), so, of the growths that its competing phases allow, the one that needs the least of that gas is taken, whether or not it is the best. Where the energy is below zero, the defect would form until it had moved the Fermi level. These energies put the crystal 56 meV per atom above its competing phases of other formulas, so it is taken as level with them, which narrows the chemical potentials' range or fixes them.", "At a charge of 0 the defect can capture a hole from the valence-band top, which frees 2.09 eV. Its luminescence isn't settled, since its levels aren't, so these numbers are only for information. The atoms then move, by 12.0 amu^½ Å in mass-weighted distance, and give 0.94 eV to phonons, so the emission peaks at 1.15 eV. Of that relaxation, 0.18 eV is the correction for the cell's size, mostly for the ions' polarisation beyond it. The motion and its forces are only those within the cell. By the forces that set off that motion, the phonons' mean energy is 9 meV, and so the Huang–Rhys factor is 100. That makes the band 0.22 eV wide at half its height in the cold, and 0.52 eV at 300 K. The two states' parabolas cross 0.35 eV up, which is the classical barrier to capture without light. Any error in HSE06's gap passes into these energies.", "At a charge of −1, −2 and −3 at least one starting structure didn't settle, or rearranged the whole cell, and is left out.", "These further numbers aren't settled. States at a charge of −2 and −3 aren't counted, since the whole cell rearranged. If they are counted, then by r²SCAN+rVV10's own states, at +1, 0, −1, −2 and −3, without the trapped one, (0/−2) lies 0.38 eV below the conduction-band bottom, and the uncounted state at a charge of −3 misses being stable by 0.24 eV. A carrier in a wide orbital is counted from its band edge there, and moves with it from r²SCAN to HSE06. The energy of so spread an electron depends on the cell. At its one k-point, the perfect crystal's lowest empty level lies 0.07 eV above the conduction-band bottom."], "on_the_method": {"known_error": "Twenty donors' levels were 0.15 eV from measured ones on average, but the seven deeper than 0.1 eV were 0.4 off and the worst 1.4; formation energies were 0.5 eV off for Schottky and Frenkel pairs, nearly all in halides, and a like calculation of neutral oxygen vacancies was 0.8 eV off."}}, "run_times": {"this_property": ["Our DFT code, r²SCAN single point, 2 runs (9 atoms): 11 s (3×3×3 k-mesh) and 23 s (5×5×5 k-mesh) on 4 vCPUs (Intel Xeon).", "Our DFT code, r²SCAN single point with band energies, 4 runs (9 atoms): from 13 s (4×4×4 k-mesh, bands at 4 k-points) to 30 s (3×3×3 k-mesh, bands at 36 k-points) on 4 vCPUs (Intel Xeon), summing to 1.7 min.", "Our DFT code, HSE06 single point with band energies (9 atoms, 3×3×3 k-mesh, bands at 4 k-points): 74 s on 16 vCPUs (Intel Xeon).", "Our DFT code, r²SCAN DFPT Γ-point phonons, permittivity and Born charges with their ground state (9 atoms, 4×4×4 k-mesh, further k-points of its own for the field's response): 75 s on 16 vCPUs (Intel Xeon).", "pydefect, finite-size charge corrections, 21 runs: 2 to 3 s each on 4 vCPUs (AMD EPYC), summing to 54 s.", "Its runs, timed or not, include those on the perfect crystal, and any on an element, but not those behind its hull of competing phases."]}}